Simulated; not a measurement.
{"formula": "Ni7GaSb2As2", "space_group": "I4/mmm", "property": "optical response and colour of a metal", "method": {"name": "r²SCAN", "program": "dft", "known_error": "In our tests on 21 metals, its reflectance near 633 nm missed the measured one by 4 percentage points in the median, but by 19 to 28 in copper, TiN and AuAl₂, and in an earlier test by 38 in VN."}, "notes": ["The spectrum is that of independent particles, without local fields or spin–orbit coupling. The free electrons' damping isn't calculated, but taken as 0.1 eV. The transitions between bands are smeared by 0.1 eV, and their lifetimes, which would smooth peaks and dips, are left out.", "A reflectance is a flat surface's at normal incidence, and the colour is that of its mirror reflection in daylight. They and ε are means over polarisations. The film is free-standing and has that mean ε, and the sunlight is AM1.5G. The sphere is far smaller than the wavelength, and a value for a range is a mean over photon energy.", "The lowest plasmon is taken as the first energy at which ε₁ rises through zero with an ε₂ under 2, or under 5 if that zero is sharp. The strongest peak of energy loss can lie far higher. Over 8 eV ε₁ often grazes zero, so the plasmon can be many eV wide, and another zero could have counted. Its energy hasn't been tested against measurement."], "values": {"unscreened_plasma_energy_of_free_electrons_eV": 4.26, "least_unscreened_plasma_energy_over_polarisations_eV": 1.87, "polarisation_of_plasmon_and_onset": "across c", "lowest_plasmon_eV": 17.7, "interband_onset_eV": null, "reflectance_percent": {"450 nm": 59, "550 nm": 64, "633 nm": 65, "650 nm": 66}, "permittivity_at_633_nm": {"ε1": -8.6, "ε2": 20}, "interband_ε2": {"0.5 eV": 62, "0.75 eV": 57, "1 eV": 53, "1.25 eV": 47, "1.5 eV": 36, "2 eV": 20, "3 eV": 11, "5 eV": 7.0}, "plasmonic_quality_−ε1/ε2_at_633_nm": 0.43, "colour_CIELAB": {"L*": 83, "a*": -1, "b*": 4, "C*": 4}, "sunlight_absorbed_by_an_opaque_piece_percent": 33, "daylight_through_a_10_nm_film_percent": 22, "width_of_hyperbolic_range_eV": 0.0, "absorption_of_a_small_sphere_in_water_um2_per_um3": {"400 to 700 nm": 17, "700 to 1350 nm": 3.2}, "mean_interband_ε2_from_800_to_2500_nm": 51}, "structure": {"cell": {"a": 3.594, "c": 28.138}, "sites": [["Ni", "2a", 0, 0, 0], ["Ni", "4e", 0, 0, 0.1954], ["Ni", "8g", 0, 0.5, 0.0621], ["Ga", "2b", 0, 0, 0.5], ["Sb", "4e", 0, 0, 0.288], ["As", "4e", 0, 0, 0.113]], "relaxed_in": "r²SCAN", "starting_structure": "a calculated one from the Alexandria database"}, "ground_state": {"method": "r²SCAN", "program": "dft", "energy_above_hull_meV_per_atom": 61, "magnetic_order": "none"}, "notes_on_the_results": {"notes": ["The free electrons' plasma energy is 4.26 eV (5.1 across c and 1.9 along c). The plasmon is given for light polarised across c, where the crystal conducts best. With the transitions between bands, the lowest plasmon lies at 17.70 eV, where that polarisation's ε₁ rises through zero and ε₂, with the free electrons' part, is 0.75.", "For light polarised across c, the ε₂ of the transitions between bands is already over 1 at 0.3 eV, the lowest energy that is looked at, so no onset is given. A clear window, in which it stays under 1 just above the plasmon, is looked for only where the plasmon lies under 5 eV.", "At 633 nm, depending on the polarisation, it reflects 67% across c and 59% along c, a contrast of 8 points.", "The absorption of a small sphere of it in water has no strong, clear peak between 0.5 and 5 eV, but rises to 76 μm² per μm³ by 5 eV. The sphere's plasmon needs ε₁ near −3.5 and a small ε₂.", "From 0.3 eV, the lowest energy that is looked at, to 1.46 eV, ε₁ is negative for one polarisation and positive for another, and that is the widest of several such stretches. But to count as hyperbolic it has to be larger in size than ε₂ in both, and no such range is 0.05 eV wide. Within that stretch it comes nearest at 0.44 eV, where ε is −110 + 101i across c and 37 + 67i along c."]}, "run_times": {"this_property": ["r²SCAN single point with independent-particle optics (12 atoms, 324 k-points, 162-point k-mesh for the optics, 193 bands, k·p interpolation between the k-points): 2.8 min on 4 vCPUs (Intel Xeon)."]}}